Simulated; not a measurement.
{"formula": "BiB3O6", "space_group": "Pca2_1", "property": "spin–orbit splittings at the band edges", "method": {"name": "r²SCAN with spin–orbit coupling", "program": "dft", "known_error": "In our tests on 11 semiconductors with no atom heavier than tellurium, r²SCAN's split-off energies were typically 5% under the measured ones (in Carrier and Wei, arXiv:cond-mat/0403409), while its gaps are usually too narrow, and its spin splittings have had only one test against measurement (Sakano et al., arXiv:1205.3005)."}, "notes": ["The bands, and so the gap, were made self-consistent with spin–orbit coupling, with no atom moved.", "Coordinates of k are in the reciprocal axes of the conventional cell.", "The remaining notes are on the crystal's structure and ground state.", "With spin–orbit coupling a gap in r²SCAN is usually too narrow, so it needn't be nearer the real one than the gap without."], "values": {"r²SCAN_gap_without_the_coupling_eV": 4.51, "r²SCAN_gap_with_the_coupling_eV": 3.46, "valence_top_at": "near k = (0.04, 0, 0.4)", "conduction_bottom_at": "near k = (0.34, 0.17, 0.2)", "valence_spin_splitting_meV": 0, "conduction_spin_splitting_meV": 190}, "measured": ["Measured on Bi(BO2)3 (C2): band gap 4.55 eV (single crystal)."], "structure": {"cell": {"a": 18.464, "b": 4.461, "c": 4.288}, "sites": [["Bi", "4a", 0.1622, 0.1548, 0], ["B", "4a", 0.0016, 0.8245, 0.0808], ["B", "4a", 0.0723, 0.6717, 0.5529], ["B", "4a", 0.2128, 0.634, 0.5298], ["O", "4a", 0.0181, 0.8722, 0.7263], ["O", "4a", 0.0602, 0.3617, 0.628], ["O", "4a", 0.0679, 0.7365, 0.2231], ["O", "4a", 0.1458, 0.7572, 0.6621], ["O", "4a", 0.2116, 0.3093, 0.5374], ["O", "4a", 0.2244, 0.7466, 0.2114]], "relaxed_in": "r²SCAN", "starting_structure": "a calculated one from the Materials Project"}, "ground_state": {"method": "r²SCAN", "program": "dft", "energy_above_hull_meV_per_atom": 0, "magnetic_order": "none"}, "notes_on_the_results": {"notes": ["Without the coupling, neither edge is a threefold level that lies clear of the other bands, so no split-off energy is given.", "Spins at the valence edge: the band's two branches lie within 1 meV of each other. The edge lies 0.153 Å⁻¹ from the zone-boundary point k = (0, 0, 0.5), where time reversal makes them meet, and 63 meV higher than the band there. That is more than the splitting, so the edge has been moved by something else, and no linear coefficient describes it.", "Spins at the conduction edge: the band's two branches lie 193 meV apart, with their spins along [1 0 0]. The edge is a valley away from the k-points at which time reversal makes them meet, so it has no linear coefficient. Of such points the band comes nearest to the edge at Γ, 157 meV higher, near which its branches part by 2αk, with α of 0.33 eV Å along [1 0 0], 0.28 along [0 1 0], and next to nothing at right angles to both.", "The remaining notes are on the crystal's structure and ground state.", "Without spin–orbit coupling, a wide gap in r²SCAN of an oxide of Bi is typically within about 10% of the measured edge of absorption."]}, "run_times": {"this_property": ["r²SCAN+SOC single point with band energies (40 atoms, 30 k-points, with a search for the band edges over many further k-points): 3.4 min on 16 vCPUs (AMD EPYC)."]}}